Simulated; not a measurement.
{"formula": "AlGeSe", "space_group": "R-3m", "property": "band gap under pressure", "method": {"name": "r²SCAN+rVV10, from cells of slightly less and more volume with the shape and atoms relaxed, at 0 K", "program": "dft", "known_error": "In our tests of r²SCAN on nine mostly stiff crystals without moments, the gap's dE/d ln V was on average 1.0 eV from the measured one and its dE/dP 7 meV per GPa, though a soft crystal's error per GPa can be many times that."}, "notes": ["Its molecules, chains or layers are only weakly bound to one another, so the modulus, and any slope per GPa, is rough."], "caution": "Some of these results are doubtful; see the notes after them.", "structure": {"cell": {"a": 3.859, "c": 33.795}, "sites": [["Al", "6c", 0, 0, 0.2522], ["Ge", "6c", 0, 0, 0.18], ["Se", "6c", 0, 0, 0.3827]], "relaxed_in": "r²SCAN+rVV10", "starting_structure": "a calculated one, made by putting other elements into a structure from the Materials Project or the Crystallography Open Database and relaxing it with the learned potential PET-OMat"}, "values": {"gap_slope_with_pressure_meV_per_GPa": null, "gap_slope_with_log_volume_eV": null, "least_direct_gap_slope_with_log_volume_eV": -2.31, "hydrostatic_bulk_modulus_GPa": 32.7}, "ground_state": {"method": "r²SCAN+rVV10", "program": "dft", "energy_above_hull_meV_per_atom": 12, "band_gap_eV": 1.08, "magnetic_order": "none"}, "notes_on_the_results": {"notes": ["With 2% less and more volume (steps of 0.02 in ln V), and the shape and atoms relaxed, the pressure changes by +0.74 and −0.57 GPa, which is a bulk modulus of 32.7 GPa. Each 1% of volume changes a by 0.16% and c by 0.67%.", "The r²SCAN+rVV10 gap changes by −41 meV when squeezed and by +51 meV when stretched. Those make no single slope. The squeezed side alone gives a dE/d ln V of 2.06 eV and the stretched side 2.54, and neither counts as a result.", "The least direct gap changes by +52 meV when squeezed and by −41 meV when stretched, so its dE/d ln V is −2.31 eV and its dE/dP is 70.7 meV per GPa.", "The remaining notes are on the crystal's structure and ground state.", "At its size, the gap in r²SCAN+rVV10 is typically 20 to 40% too narrow, by our tests, and can be under half the real one."]}, "run_times": {"this_property": ["r²SCAN+rVV10 relaxation in a fixed cell, 7 runs (6 atoms, 338 k-points): from 5 s (1 step) to 13 s (5 steps) on 16 vCPUs (AMD EPYC), summing to 54 s.", "r²SCAN+rVV10 single point with band energies, 3 runs (6 atoms, 100 k-points, bands at 22 k-points): 8 to 9 s each on 4 vCPUs (AMD EPYC), summing to 26 s.", "Together these used 16 vCPU-minutes."]}}